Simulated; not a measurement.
{"formula": "Ag3PdBr8", "space_group": "R-3m", "property": "band gap", "method": {"name": "HSE06, without phonons or spin–orbit coupling", "program": "dft", "known_error": "In our tests HSE06 left no gap in two magnets that are measured to have one of about 1 eV or more."}, "notes": ["The calculation keeps the crystal's symmetry, so it could miss a gap that needs orbitals or charges to order, or atoms to pair.", "Spin–orbit coupling, which is left out, can open a gap in a partly filled 4d or 5d shell.", "The remaining notes are on the crystal's structure and ground state.", "Without a U, r²SCAN+rVV10 can turn an insulating oxide or halide with moments into a metal.", "r²SCAN+rVV10 can give a metal moments that are too large, or that the real one lacks, and can choose the wrong order."], "caution": "Some of these results are doubtful; see the notes after them.", "values": {"band_gap_eV": 0.0, "sizes_of_the_largest_moments_within_atomic_spheres_μB": {"Br": 0.18, "Ag": 0.14}}, "structure": {"cell": {"a": 7.946, "c": 17.675}, "sites": [["Ag", "9d", 0.5, 0, 0.5], ["Pd", "3b", 0, 0, 0.5], ["Br", "6c", 0, 0, 0.2427], ["Br", "18h", 0.147, 0.853, 0.5849]], "relaxed_in": "r²SCAN+rVV10", "starting_structure": "a calculated one from the Alexandria database"}, "ground_state": {"method": "r²SCAN+rVV10", "program": "dft", "energy_above_hull_meV_per_atom": 43, "band_gap_eV": 0.0, "magnetic_order": "ferromagnetic", "kind_of_order_is_decided_in_this_method": false}, "notes_on_the_results": {"notes": ["It isn't counted as a half-metal in HSE06: the majority spin has a gap of 0.10 eV, but the Fermi level lies at or beyond its upper edge.", "HSE06's run for the gap ends with other moments than the ground state's: the net moment per formula unit goes from 1.66 to 1.01 μB.", "The remaining notes are on the crystal's structure and ground state.", "The crystal's relaxation began in space group C2/m with 12 atoms in the primitive cell, and ended within 0.03 Å of the higher symmetry of space group R-3m.", "The magnetic order is undecided, since a rougher run with opposed spins, which are slight within the atomic spheres, ended near or below parallel spins and wasn't followed up."]}, "run_times": {"this_property": ["HSE06 single point with band energies (12 atoms, 60 k-points, bands at 10 k-points, spin-polarised): 5.2 min on 16 vCPUs (Intel Xeon).", "HSE06 single point with band energies (12 atoms, 60 k-points, bands at 10 k-points, spin-polarised): 2.0 min on 32 vCPUs (Intel Xeon).", "PBEsol+U single point, 6 runs (12 atoms, 2×2×2 k-mesh, spin-polarised): 8 to 14 s each on 4 vCPUs (Intel Xeon), summing to 65 s.", "PBEsol+U search for the lowest filling of the orbitals (12 atoms, 2×2×2 k-mesh, spin-polarised, light settings): 16 s on 4 vCPUs (Intel Xeon).", "Together these used 2.5 vCPU-hours."]}}